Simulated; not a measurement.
{"formula": "K3AgMn2Cl8", "space_group": "P-3m1", "property": "refractive index and optical absorption", "method": {"name": "r²SCAN+U+rVV10 by independent particles, moved to HSE06's gap, without excitons, local fields, phonons or spin–orbit coupling", "program": "dft", "known_error": "We have no test on magnets, and in our tests on 54 other crystals with direct gaps over 1.2 eV, it missed the refractive index measured below the gap by 3% on average."}, "notes": ["In a magnet one shift for all transitions is crude, and those within an ion's own shell, which colour many such crystals, are missing.", "The onsets share the error of HSE06's gap. We have no test on such salts of divalent manganese, and in our tests on ten ionic halides without moments, to which it gave 4 to 6 eV, HSE06 was 1.1 to 2.6 eV narrower than the measured band gap.", "The remaining notes are on the crystal's structure and ground state.", "In our tests on five chlorides and bromides, the gap in r²SCAN with a U was up to 1.5 eV too narrow.", "r²SCAN+U+rVV10 can choose the wrong magnetic order, or give one to a crystal that really has none."], "caution": "Some of these results are doubtful; see the notes after them.", "values": {"refractive_index_at_long_wavelengths": 1.67, "electronic_permittivity": 2.79, "refractive_index_at_589_nm": 1.7, "refractive_index_at_589_nm_by_polarisation": {"across c": 1.68, "along c": 1.73}, "birefringence_at_long_wavelengths": 0.04, "birefringence_at_589_nm": 0.042, "abbe_number": 36, "onset_of_direct_absorption_at_1_per_μm_eV": 4.98, "onset_above_band_gap_eV": 0.79, "onset_of_direct_absorption_at_10_per_μm_eV": 5.56, "direct_absorption_at_589_nm_per_μm": 0, "efficiency_of_an_ideal_solar_cell_0.5_μm_thick_by_direct_absorption_percent": 0.0}, "structure": {"cell": {"a": 7.166, "c": 8.927}, "sites": [["K", "1a", 0, 0, 0], ["K", "2d", "1/3", "2/3", 0.4039], ["Ag", "1b", 0, 0, 0.5], ["Mn", "2d", "1/3", "2/3", 0.8169], ["Cl", "2d", "1/3", "2/3", 0.0736], ["Cl", "6i", 0.1648, 0.8352, 0.693]], "relaxed_in": "r²SCAN+U+rVV10 (U = 1.7 eV on Mn)", "starting_structure": "a calculated one from the Alexandria database"}, "ground_state": {"method": "r²SCAN+U+rVV10", "program": "dft", "energy_above_hull_meV_per_atom": 95, "magnetic_order": "antiferromagnetic"}, "notes_on_the_results": {"notes": ["Every transition is moved up by 0.87 eV, which makes the least direct gap 4.20 eV, as in HSE06. That is also its band gap, to within 0.02 eV.", "The transition across r²SCAN+U+rVV10's least direct gap is forbidden or nearly so: its Kane energy 2|p|²/m is under 0.01 eV. The first transition at that point whose mean Kane energy is 1 eV or more lies 1.94 eV higher.", "Direct absorption that is under 1 per μm, but can still matter in a thick piece, begins at the least direct gap of 4.20 eV.", "Some polarisation reaches 1 per μm at 4.89 eV, and at 5.23 eV all of them do, a spread of 0.33 eV. By axis, it is first reached at 4.90 eV across c and 5.23 eV along c.", "Up to 11 eV, the mean ε₂, smoothed by 0.1 eV, has peaks of 1.2 at 5.9 eV and 2.4 at 7.1 eV.", "The order of its spins splits polarisations that the given structure makes alike, so the spread of the onsets is unsure, and the birefringence may owe something to that order."]}, "run_times": {"this_property": ["HSE06 single point with band energies (28 atoms, 8 k-points, bands at 5 k-points, spin-polarised): 1.7 min on 32 vCPUs (Intel Xeon).", "r²SCAN+U+rVV10 single point with independent-particle optics (28 atoms, 72 k-points, 292 bands, k·p interpolation between the k-points, spin-polarised): 1.8 min on 16 vCPUs (AMD EPYC).", "r²SCAN+U+rVV10 single point with independent-particle optics (28 atoms, 72 k-points, 1 k-point for the optics, 80 empty bands, spin-polarised): 84 s on 16 vCPUs (Intel Xeon).", "Together these used 1.8 vCPU-hours."]}}